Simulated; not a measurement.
{"material": "amorphous SiO₂/largely crystalline HfO₂ with an oxide layer of 50% Ac and 50% Sn", "family": "dipole layers between amorphous silica and largely crystalline hafnia", "design": {"dopant": "Ac", "codopant": "Sn", "share": 50}, "added_cations_1e14_per_cm2": {"Ac": 3.63, "Sn": 3.63}, "method": "Learned potentials made this structure. NEP89 quenched the two films, and PET-MAD relaxed them, and then, with every mass set to 25 u, melted the middle of the stack at 5000 K, held it at 3200 K for 4.5 ps, cooled it to 1400 K in 9 ps and then to 100 K, and relaxed it. r²SCAN at 500 eV (PAW, Γ point, dipole correction) then relaxed it for up to 12 steps, towards 0.12 eV/Å. Atoms tagged 0 stayed where the potentials put them, and those tagged 2 moved as one body. The undoped stacks' and crystalline oxides' values were calculated beforehand in the DFT code, with the same PAW files. A threshold shift is the vacuum step of a blank, which is the same stack with a layer of HfO₂, less this stack's.", "check_against_measurements": "This method missed its check: for six elements, differences between mean shifts were 0.32 V off, where 0.25 was allowed and predicting no change gives 0.44. That supports a large change's direction, and not its size. The other quantities are unchecked. No measured shift was compared for Ac. No measured shift was compared for Sn.", "limits": "There is no silicon channel, gate metal or fixed charge, and the layer was put at the interface by hand. The potentials have no explicit long-range electrostatics. PET-MAD's energies favour large dipoles more than r²SCAN's do, so it probably exaggerates differences between layers. The slab's free faces can set its gap. The melt's height is fixed by an assumed volume for each oxide, which the added thickness mostly repeats.", "note": "This is one small glass. Its step scatters from glass to glass by 0.6 to 1.2 V, depending on the layer, so only the mean of many is a prediction. A state's shares are as the DFT code divides it among the atoms, and another division would give other shares.", "zero_of_the_shifts": "The blank only adds HfO₂ to HfO₂, which should shift nothing, yet its vacuum step lies 0.26 ± 0.05 V from that of the stack with no layer, for an unknown cause. So the zero of these shifts is unsure by about that much, and those from the blank were mostly more negative than the measured ones.", "threshold_shift_of_all_cells_V": {"mean": -0.503, "standard_error": 0.077, "cells": 111, "mean_from_the_stack_with_no_layer": -0.244}, "r2SCAN": {"vacuum_step_hafnia_less_silica_eV": -0.057, "slab_gap_eV": 2.951, "highest_filled_state_shares": {"O": 0.95, "Si": 0.0, "Hf": 0.05, "Ac": 0.0, "Sn": 0.0}, "lowest_empty_state_shares": {"O": 0.57, "Si": 0.05, "Hf": 0.02, "Ac": 0.01, "Sn": 0.34}, "threshold_shift_V": -1.765, "largest_force_left_eV_per_angstrom": 0.099, "dopants": {"Ac": {"effective_coordination_number": 5.9, "oxygen_bond_angstrom": 2.562, "share_of_its_oxygens_on_Si": 0.22, "share_of_its_oxygens_on_Hf": 0.78}, "Sn": {"effective_coordination_number": 4.51, "oxygen_bond_angstrom": 1.995, "share_of_its_oxygens_on_Si": 0.22, "share_of_its_oxygens_on_Hf": 0.72}}, "Si_O_Si_bridges": 43, "oxygens_on_one_Si": 10, "O_O_bonds": 0}, "structure_from_the_learned_potentials": {"cell_angstrom": [10.5, 10.5, 30.0], "elements": "O O Si O O O O O O Si Si Si Si O O Si O Si O O O Si Si O O Si O O Si O O O O Si O Si Si O O Si O O O O O O O O Si O O O Si O O O O Si Si Si Si O Si Si O O O O O Si O O Hf O O Hf O Hf Hf O O O Hf Hf O O Hf O Hf O Hf O O O Hf O Hf O O O O O Hf O O O O O O O O O O O O O O O O Hf O O Hf Hf O O O Hf O O Hf Hf O O O Hf O O Hf Hf O Hf Hf Hf Ac O O Sn O Ac O O O O Sn O O Ac O O Ac Sn Sn O O O", "tags": "1100100101001000111011101110101010011110011010010110010101100001001110102121212121212111222222121111122122221112111121111112112222112222122121221111111111111111111111", "positions_angstrom": [[8.27, 8.838, 11.956], [4.388, 8.47, 10.095], [0.344, 5.976, 6.376], [9.718, 9.804, 5.564], [3.09, 1.945, 8.821], [4.152, 6.838, 8.062], [7.251, 0.693, 5.448], [9.778, 4.238, 11.304], [0.529, 8.757, 7.683], [8.262, 10.052, 10.863], [0.458, 9.596, 9.055], [3.5, 6.407, 6.635], [3.415, 4.675, 11.748], [6.832, 5.11, 6.926], [0.654, 3.058, 8.107], [5.507, 4.121, 6.794], [6.974, 9.994, 9.913], [7.418, 7.545, 12.461], [8.179, 5.484, 9.418], [6.113, 8.684, 8.068], [6.38, 2.75, 12.596], [4.44, 2.711, 9.442], [9.093, 5.653, 10.774], [4.323, 5.068, 6.179], [0.311, 7.647, 16.916], [3.649, 8.188, 14.248], [7.882, 0.955, 11.596], [5.189, 3.599, 8.302], [1.455, 1.988, 8.999], [5.562, 2.706, 5.922], [3.798, 6.118, 11.119], [8.28, 10.356, 7.652], [8.057, 6.16, 11.942], [6.818, 10.139, 8.335], [4.544, 0.043, 5.532], [4.216, 0.54, 13.608], [1.139, 0.865, 13.339], [3.364, 8.128, 12.61], [9.588, 9.675, 10.027], [5.759, 1.071, 6.085], [3.595, 9.379, 7.683], [1.8, 4.526, 11.983], [4.582, 1.742, 14.599], [9.48, 6.137, 7.305], [2.718, 0.804, 12.976], [8.721, 3.647, 7.656], [3.735, 7.748, 5.673], [1.482, 8.963, 10.169], [0.486, 8.895, 6.049], [1.159, 2.415, 10.519], [7.27, 4.403, 14.433], [1.92, 6.02, 6.853], [4.563, 8.34, 8.487], [5.571, 1.805, 10.207], [1.916, 9.595, 5.604], [3.833, 3.628, 10.618], [0.292, 7.362, 5.479], [4.376, 7.582, 11.431], [6.282, 1.479, 11.649], [8.717, 0.44, 6.18], [3.476, 9.358, 6.054], [0.119, 4.393, 5.897], [10.071, 3.192, 6.891], [0.653, 3.429, 11.647], [9.642, 1.796, 6.179], [0.574, 0.648, 8.679], [10.236, 6.79, 10.62], [4.243, 9.685, 14.52], [5.307, 0.376, 12.401], [8.234, 5.179, 7.793], [5.868, 7.595, 12.067], [5.866, 0.78, 7.682], [6.607, 5.969, 23.025], [8.588, 0.757, 18.659], [4.858, 7.082, 22.734], [5.836, 3.073, 17.904], [6.606, 4.596, 24.497], [4.943, 0.43, 19.995], [1.36, 3.305, 24.125], [7.242, 3.584, 19.119], [3.109, 4.596, 24.496], [6.7, 0.807, 20.96], [8.358, 8.555, 24.121], [8.244, 10.093, 20.356], [1.361, 9.81, 22.538], [9.832, 3.327, 20.268], [4.679, 6.06, 16.71], [0.971, 5.333, 18.616], [3.107, 5.969, 23.022], [3.108, 9.846, 24.497], [10.108, 0.722, 23.021], [10.108, 4.598, 24.498], [3.108, 2.155, 24.552], [6.608, 7.405, 24.55], [10.423, 1.776, 19.011], [1.36, 4.56, 22.541], [8.317, 4.742, 20.286], [10.129, 5.885, 20.831], [2.657, 6.124, 16.636], [8.502, 0.592, 15.372], [8.91, 8.484, 19.389], [8.356, 4.56, 22.542], [8.358, 3.305, 24.125], [0.776, 0.806, 14.908], [10.108, 2.157, 24.549], [3.107, 7.404, 24.547], [4.858, 1.834, 22.734], [10.108, 7.408, 24.549], [7.608, 9.002, 16.908], [3.122, 0.783, 20.995], [0.274, 7.294, 13.508], [8.356, 9.81, 22.537], [3.58, 9.543, 19.427], [10.204, 0.405, 20.791], [4.848, 4.011, 16.148], [4.946, 7.621, 17.916], [8.358, 7.084, 22.733], [3.044, 5.329, 20.839], [6.482, 5.58, 20.861], [5.468, 3.489, 14.209], [1.71, 2.827, 19.403], [1.196, 0.224, 18.56], [10.318, 7.014, 18.892], [6.608, 0.719, 23.024], [0.354, 10.038, 12.723], [5.588, 0.943, 17.988], [10.107, 9.848, 24.491], [1.359, 8.555, 24.121], [4.858, 9.807, 22.54], [1.36, 1.836, 22.734], [7.032, 7.775, 18.37], [1.172, 4.447, 20.411], [4.859, 4.558, 22.539], [6.609, 2.155, 24.55], [6.609, 9.846, 24.496], [4.859, 8.553, 24.123], [1.234, 4.374, 15.163], [8.358, 1.836, 22.733], [3.108, 0.719, 23.025], [1.004, 6.32, 15.3], [1.358, 7.085, 22.732], [1.702, 9.974, 20.363], [10.107, 5.97, 23.025], [4.859, 3.304, 24.123], [9.441, 2.893, 15.138], [1.318, 8.133, 19.603], [7.675, 7.703, 14.068], [7.387, 0.525, 17.043], [0.432, 2.336, 12.885], [9.836, 9.266, 15.126], [7.189, 2.492, 16.504], [4.147, 4.49, 13.166], [6.45, 9.274, 19.585], [6.743, 6.268, 16.797], [0.554, 8.212, 11.764], [10.467, 2.62, 17.22], [4.778, 2.582, 19.726], [2.234, 3.623, 17.15], [8.397, 6.145, 18.816], [4.673, 4.804, 18.443], [2.693, 8.693, 17.514], [7.762, 6.095, 15.188], [4.805, 4.488, 20.453], [4.624, 7.075, 14.884], [2.212, 8.152, 14.992], [9.591, 5.658, 15.569]]}, "structure_after_r2SCAN": {"cell_angstrom": [10.5, 10.5, 30.0], "elements": "O O Si O O O O O O Si Si Si Si O O Si O Si O O O Si Si O O Si O O Si O O O O Si O Si Si O O Si O O O O O O O O Si O O O Si O O O O Si Si Si Si O Si Si O O O O O Si O O Hf O O Hf O Hf Hf O O O Hf Hf O O Hf O Hf O Hf O O O Hf O Hf O O O O O Hf O O O O O O O O O O O O O O O O Hf O O Hf Hf O O O Hf O O Hf Hf O O O Hf O O Hf Hf O Hf Hf Hf Ac O O Sn O Ac O O O O Sn O O Ac O O Ac Sn Sn O O O", "tags": "1100100101001000111011101110101010011110011010010110010101100001001110102121212121212111222222121111122122221112111121111112112222112222122121221111111111111111111111", "positions_angstrom": [[8.149, 8.94, 11.962], [4.322, 8.577, 10.046], [0.344, 5.976, 6.376], [9.718, 9.804, 5.564], [3.062, 1.983, 8.919], [4.152, 6.838, 8.062], [7.251, 0.693, 5.448], [9.643, 4.363, 11.295], [0.529, 8.757, 7.683], [8.201, 10.165, 10.889], [0.458, 9.596, 9.055], [3.5, 6.407, 6.635], [3.287, 4.819, 11.717], [6.832, 5.11, 6.926], [0.654, 3.058, 8.107], [5.507, 4.121, 6.794], [6.945, 10.099, 9.905], [7.239, 7.654, 12.447], [8.111, 5.53, 9.383], [6.113, 8.684, 8.068], [6.365, 2.869, 12.813], [4.403, 2.813, 9.499], [8.975, 5.785, 10.762], [4.323, 5.068, 6.179], [-0.269, 8.389, 16.667], [3.289, 8.492, 14.097], [7.776, 1.029, 11.674], [5.189, 3.599, 8.302], [1.422, 2.005, 9.049], [5.562, 2.706, 5.922], [3.596, 6.309, 11.166], [8.28, 10.356, 7.652], [7.884, 6.296, 11.871], [6.818, 10.139, 8.335], [4.544, 0.043, 5.532], [4.001, 0.788, 13.628], [0.952, 1.047, 13.338], [3.158, 8.477, 12.452], [9.554, 9.73, 10.064], [5.759, 1.071, 6.085], [3.595, 9.379, 7.683], [1.671, 4.643, 11.864], [4.356, 1.961, 14.646], [9.48, 6.137, 7.305], [2.529, 1.045, 12.94], [8.721, 3.647, 7.656], [3.735, 7.748, 5.673], [1.435, 8.971, 10.178], [0.486, 8.895, 6.049], [1.006, 2.463, 10.529], [6.952, 4.926, 14.304], [1.92, 6.02, 6.853], [4.563, 8.34, 8.487], [5.535, 1.984, 10.335], [1.916, 9.595, 5.604], [3.761, 3.857, 10.522], [0.292, 7.362, 5.479], [4.208, 7.761, 11.422], [6.203, 1.652, 11.806], [8.717, 0.44, 6.18], [3.476, 9.358, 6.054], [0.119, 4.393, 5.897], [10.071, 3.192, 6.891], [0.524, 3.546, 11.614], [9.642, 1.796, 6.179], [0.574, 0.648, 8.679], [10.096, 6.927, 10.589], [3.924, 9.934, 14.529], [5.156, 0.573, 12.485], [8.234, 5.179, 7.793], [5.704, 7.747, 12.027], [5.866, 0.78, 7.682], [5.997, 6.818, 22.818], [7.959, 1.535, 18.473], [4.249, 7.932, 22.528], [5.296, 3.764, 17.805], [5.996, 5.445, 24.291], [4.347, 1.133, 19.858], [0.75, 4.155, 23.919], [6.797, 4.367, 18.816], [2.499, 5.446, 24.289], [6.12, 1.598, 20.76], [7.749, 9.405, 23.914], [7.65, 10.862, 20.169], [0.751, 10.66, 22.332], [9.229, 4.144, 20.098], [4.097, 6.689, 16.587], [0.328, 6.103, 18.421], [2.497, 6.818, 22.816], [2.498, 10.695, 24.29], [9.498, 1.572, 22.814], [9.498, 5.448, 24.291], [2.499, 3.005, 24.345], [5.999, 8.255, 24.343], [9.78, 2.576, 18.843], [0.75, 5.409, 22.335], [7.738, 5.563, 20.08], [9.513, 6.722, 20.64], [2.1, 6.679, 16.54], [8.118, 1.25, 15.31], [8.301, 9.286, 19.157], [7.747, 5.41, 22.336], [7.749, 4.154, 23.918], [0.585, 0.925, 14.895], [9.499, 3.006, 24.343], [2.498, 8.254, 24.341], [4.249, 2.683, 22.528], [9.499, 8.258, 24.342], [6.925, 9.699, 16.723], [2.527, 1.568, 20.79], [-0.187, 7.553, 13.408], [7.747, 10.659, 22.33], [2.956, 10.322, 19.18], [9.584, 1.215, 20.598], [4.338, 4.586, 16.037], [4.33, 8.381, 17.608], [7.748, 7.934, 22.527], [2.441, 6.16, 20.634], [5.868, 6.353, 20.624], [5.295, 3.724, 14.368], [1.093, 3.613, 19.281], [0.617, 1.078, 18.387], [9.741, 7.817, 18.647], [5.998, 1.569, 22.818], [0.139, 10.308, 12.592], [5.056, 1.647, 17.887], [9.498, 10.698, 24.284], [0.75, 9.405, 23.915], [4.248, 10.656, 22.334], [0.75, 2.686, 22.528], [6.383, 8.524, 18.229], [0.55, 5.27, 20.206], [4.249, 5.407, 22.333], [5.999, 3.005, 24.344], [5.999, 10.696, 24.29], [4.249, 9.402, 23.917], [0.794, 4.892, 14.928], [7.748, 2.686, 22.527], [2.498, 1.569, 22.819], [0.523, 6.816, 15.222], [0.748, 7.935, 22.526], [1.109, 10.761, 20.137], [9.498, 6.82, 22.819], [4.249, 4.154, 23.916], [9.105, 3.484, 14.829], [0.706, 8.951, 19.348], [7.371, 7.911, 14.046], [6.818, 1.206, 16.831], [0.267, 2.533, 12.895], [9.166, 9.762, 14.855], [6.471, 3.097, 16.196], [4.001, 4.54, 13.105], [5.822, 9.961, 19.514], [6.151, 6.854, 16.782], [0.324, 8.417, 11.735], [9.919, 3.311, 17.024], [4.248, 3.337, 19.604], [1.738, 4.193, 17.031], [7.823, 6.952, 18.62], [4.093, 5.478, 18.302], [2.079, 9.582, 17.172], [7.342, 6.462, 15.374], [4.17, 5.262, 20.286], [4.206, 7.309, 14.647], [1.81, 8.499, 14.717], [9.171, 6.071, 15.718]]}, "run_times": ["melt and quench of 2 cells with the learned potential PET-MAD, 64 runs (166 atoms): 2,729 to 7,114 s each on 4 vCPUs (AMD EPYC, Intel Xeon).", "r²SCAN relaxation, 127 runs (166 atoms): 375 to 3,554 s each on 16 vCPUs (AMD EPYC, Intel Xeon).", "HSE06 single point, 3 runs (166 atoms): 745 to 1,917 s each on 16 vCPUs (AMD EPYC, Intel Xeon)."]}